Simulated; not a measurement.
{"formula": "PuAs", "space_group": "Pm-3m", "property": "magnetic ground state among collinear orders", "method": {"name": "r²SCAN", "program": "dft", "known_error": "On compounds of Ce, Yb and the actinides in our tests, it told rightly whether a magnet has a net moment or is an antiferromagnet in 29 of 41, and gave moments to 30 of 43 that have no magnetic order."}, "notes": ["The moments are spins alone, and a site's is that within a sphere whose radius is about 0.4 of its atom's shortest bond.", "The values with spin–orbit coupling rest on a further run, with no atom moved and the spins started along c. All the others leave it out. A small change in an actinide's spin doesn't show that the coupling matters little.", "A real form can lie above another if it is made at high pressure or temperature. DFT can also misrank two forms, as r²SCAN puts rutile above anatase, and hcp Co above bcc.", "A partly filled 5f shell has several states in r²SCAN, and a calculation can end in one that is up to 0.1 eV per atom above the lowest, with another gap and another ranking of the magnetic orders. In our tests, r²SCAN's volumes for metals with moments on plutonium ran from 6% too small to 10% too large.", "The moments on plutonium are the spins alone, without the orbital moment, which opposes the spin and is usually as large or larger. The real moments on plutonium, and their order, may be quite different, and in many such metals they vanish. With five 5f electrons plutonium's real moment is about 1 μB at most, and with six it is zero, so a larger spin here doesn't mean a larger real moment.", "The fillings of the 5f orbitals in these states weren't compared, so some of the difference between them may not be a coupling of the spins.", "DFT can miss strong correlation in the 5f bands of plutonium, so the real states at the Fermi level may be quite different.", "r²SCAN can give a metal moments that are too large, or that the real one lacks, and can choose the wrong order."], "caution": "Some of these results are doubtful; see the notes after them.", "values": {"magnetic_order": "antiferromagnetic", "kind_of_order_is_decided_in_this_method": true, "net_moment_μB_per_formula_unit": 0.0, "site_moments_μB": {"Pu": [5.04, -5.04]}, "with_spin_orbit": {"sizes_of_spin_moments_μB": {"Pu": 4.84}}, "without_it_on_the_same_k_points": {"sizes_of_spin_moments_μB": {"Pu": 5.04}}, "list_of_orders_from_another_structure_or_filling": [{"order": "the ground state's order (spins opposed in 1/3 of the Pu–Pu pairs at 3.58 Å)", "energy_meV_per_magnetic_atom": -114}, {"order": "parallel spins", "energy_meV_per_magnetic_atom": 0}, {"order": "spins opposed in 2/3 of the Pu–Pu pairs at 3.58 Å", "energy_meV_per_magnetic_atom": 111}, {"order": "spins opposed in all of the Pu–Pu pairs at 3.58 Å", "energy_meV_per_magnetic_atom": 119}]}, "measured": ["Measured on PuAs (Fm-3m): saturation moment per atom 0.335 μB.", "Measured on PuAs (Fm-3m): saturation moment per atom 0.175 μB.", "Measured on PuAs (NaCl type, Fm-3m): saturation moment per atom 0.175 μB (extrapolated to 0 K)."], "structure": {"cell": {"a": 3.579}, "sites": [["Pu", "1a", 0, 0, 0], ["As", "1b", 0.5, 0.5, 0.5]], "relaxed_in": "r²SCAN", "starting_structure": "a calculated one from the Materials Project"}, "ground_state": {"method": "r²SCAN", "program": "dft", "energy_above_hull_meV_per_atom": 246}, "notes_on_the_results": {"notes": ["By their coarse meshes of k-points, the list's energies can be several meV off.", "The runs in the list of orders had another structure, spin state or filling of the orbitals than the ground state, so their energies don't measure the coupling of its spins.", "The crystal lies 246 meV per atom above another structure of this formula, one from the Materials Project in space group Fm-3m.", "Spins are opposed in 1/3 of the Pu–Pu pairs at 3.58 Å and in 2/3 at 5.06 Å. The spins form alternating (100) layers, 3.6 Å apart.", "This is the lowest state found from four collinear starts. The list's distances and energies, per Pu, are from rougher runs with fewer k-points, on the structure to which parallel spins first relaxed. With the two compared states relaxed and with the full k-points, this state lies 46 meV per Pu below parallel spins.", "Parallel spins gain 79 meV per Pu by a distortion that changes the crystal's symmetry, to which an opposed order led, and the comparison allows for that. Much of that gain may come from another filling of the f orbitals, and not from the atoms' moves.", "In its magnetic order, a distortion strains the crystal by up to 2.0%, which is averaged out in the structure that is given.", "Spin–orbit coupling takes the ground state's density of states at the Fermi level from 0.76 to 1.41 per eV per atom. So large a change may come from a sharp peak, and is then unreliable."]}}